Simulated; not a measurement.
{"formula": "Tl2WCl6", "space_group": "I4/mmm", "property": "orbital make-up of the electronic states", "method": {"name": "r²SCAN+U+rVV10 (U = 3 eV on W), with Löwdin's projections of the states", "program": "our DFT code", "known_error": "In our tests on eleven compounds of Cr to Ni, VASP's U, which acts on other orbitals than our DFT code's, gave the d states 1 to 9 points more of the valence edge, in one made the lowest empty state another band's, and moved the d states' centre up by up to 0.4 eV and the anion's p down by up to 0.6 in the five where those were compared, while another choice of orbitals often changes a share by 10 to 60% of itself."}, "notes": ["Our DFT code projects the states on free atoms' orbitals, made orthogonal by Löwdin's method, and our own script averages over energy, so counts and shares are approximate.", "A shell's centre is the mean energy of the middle 80% of its filled states, over all its element's atoms, and its marks are the means around their 10% and 90% points. Its count includes its share of the bonds, so a formally empty shell has one too.", "Energies are from the valence-band top, and states are counted down to −17 eV. A shell may have gaps between its marks, so its centre is a mean and needn't be a level. Weight in a distant band can pull a mark far out, and the centre too.", "The U lowers the filled states of the shell that it acts on and raises the empty ones, so these figures depend on its size.", "The shares of the highest filled and the lowest empty state are means over any states that are degenerate with them. Those within 0.3 eV can differ, since a flatter band nearby can outweigh that state.", "The rest of the states lies in shells that aren't named, such as most elements' outer s, or in no orbital, as between the atoms. Most metals' empty p shells aren't projected on, so their neighbours' counts and shares take in part of that weight.", "These states are calculated without spin–orbit coupling, which would split Tl 6p and W 5d.", "The remaining notes are on the crystal's structure and ground state.", "The magnetic orders were compared without spin–orbit coupling, which is strong on W, and can change which is lowest.", "r²SCAN+U+rVV10 can choose the wrong magnetic order, or give one to a crystal that really has none.", "With a U, an order of the d orbitals can distort a crystal far more than it really does."], "caution": "The crystal's structure or ground state is in some doubt; see the notes after the results.", "values": {"filled_shells": {"Tl 6s": {"electrons_per_atom": 2.0, "centre_eV": -3.53, "lower_mark_eV": -5.2, "upper_mark_eV": -1.4}, "Tl 6p": {"electrons_per_atom": 0.7, "centre_eV": null, "lower_mark_eV": null, "upper_mark_eV": -1.4}, "W 5d": {"electrons_per_atom": 4.2, "centre_eV": null, "lower_mark_eV": null, "upper_mark_eV": -0.2}, "Cl 3p": {"electrons_per_atom": 5.4, "centre_eV": -2.69, "lower_mark_eV": -4.7, "upper_mark_eV": -1.3}}, "shares_within_0.3_eV_of_the_valence_band_top_percent": {"Cl 3p": 50, "W 5d": 42, "Tl 6s": 4, "Tl 6p": 3, "the rest": 1}, "shares_within_0.3_eV_of_the_conduction_band_bottom_percent": {"W 5d": 74, "Cl 3p": 19, "Tl 6p": 4, "the rest": 2}, "shares_of_the_highest_filled_state_percent": {"Cl 3p": 54, "W 5d": 38, "Tl 6s": 6, "the rest": 1}, "shares_of_the_lowest_empty_state_percent": {"W 5d": 76, "Cl 3p": 15, "Tl 6p": 6, "the rest": 2}}, "structure": {"cell": {"a": 6.8, "c": 10.164}, "sites": [["Tl", "4d", 0, 0.5, 0.25], ["W", "2a", 0, 0, 0], ["Cl", "4e", 0, 0, 0.239], ["Cl", "8h", 0.2467, 0.2467, 0]], "relaxed_in": "r²SCAN+U+rVV10 (U = 3 eV on W)", "starting_structure": "a calculated one from the Materials Project"}, "ground_state": {"method": "r²SCAN+U+rVV10", "program": "our DFT code", "energy_above_hull_meV_per_atom": 0, "magnetic_order": "antiferromagnetic"}, "notes_on_the_results": {"notes": ["Part of Tl 6p lies far down, among the s bands, which pull its lower mark down to −15.3 eV, and can pull its centre too, which comes out at −5.75 eV, so neither is given as a value.", "Part of W 5d lies far down, among the s bands, which pull its lower mark down to −9.0 eV, and can pull its centre too, which comes out at −3.56 eV, so neither is given as a value.", "The remaining notes are on the crystal's structure and ground state.", "The crystal's relaxation began in space group Fm-3m with 9 atoms in the primitive cell, and didn't keep that symmetry.", "The electrons with a U may settle in several states, and this is the lowest that a search found in this cell.", "The gap in r²SCAN+U+rVV10 may be too narrow, but a U on Mo or W can also open a gap in a crystal that is really a metal."]}, "run_times": {"this_property": ["Our DFT code, r²SCAN+U+rVV10 single point with density of states (18 atoms, 48 k-points, 384-point k-mesh for the density of states, spin-polarised): 47 s on 16 vCPUs (AMD EPYC)."]}}